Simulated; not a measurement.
{"formula": "NiSbO2Cl", "space_group": "P2_1/m", "property": "Mössbauer parameters", "of": {"nucleus": "121Sb"}, "method": {"name": "r²SCAN+rVV10", "program": "dft", "known_error": "In our tests its isomer shifts missed 16 measured ones by 0.5 mm/s on average, and its quadrupole couplings missed 83 measured ones of various elements, three of them Sb's, by 10% in the median."}, "notes": ["The parameters are for atoms at rest. Velocities are for the γ ray of 37.13 keV. They are calculated without the U, on the structure and in the magnetic order that r²SCAN+U+rVV10 gave. The coupling is eQVzz, for the ground level's tabulated quadrupole moment Q of −543 mb (Stone, IAEA, INDC(NDS)-0833, 2021).", "The hyperfine field rests on the calculated magnetic order, leaves out its orbital and dipolar parts, and isn't given as a value. At Sb in Pd₂MnSb it was 15% too large (Phys. Rev. C 13, OSTI 7362589).", "The isomer shift is against InSb, from the density at the nucleus by a straight line that is fitted to the measured shifts of 16 sites. In our tests that line put InSb itself at +0.47 mm/s, and not at zero. How well it ranks similar crystals hasn't been tested.", "Spin–orbit coupling is left out, which can move the gradients at and beside Sb. In our tests it moved some heavy elements' by next to nothing, and Bi's in Bi₂Se₃ by over half.", "The gradients are those of the magnetic state, whose order, uneven filling of the orbitals or slight distortion can give a site a gradient or an asymmetry that the structure's symmetry forbids.", "The remaining notes are on the crystal's structure and ground state.", "In our tests on oxides of divalent Mn or Ni, the gap in r²SCAN with a U was mostly too narrow, by up to 1.8 eV.", "r²SCAN+U+rVV10 can choose the wrong magnetic order, or give one to a crystal that really has none."], "structure": {"cell": {"a": 5.42, "b": 4.043, "c": 7.142, "beta": 86.09}, "sites": [["Ni", "2e", 0.073, 0.25, 0.1289], ["Sb", "2e", 0.2193, 0.25, 0.6036], ["O", "2e", 0.0144, 0.25, 0.8505], ["O", "2e", 0.9421, 0.25, 0.4062], ["Cl", "2e", 0.4871, 0.25, 0.1779]], "relaxed_in": "r²SCAN+U+rVV10 (U = 2.4 eV on Ni)", "starting_structure": "a calculated one from the Alexandria database"}, "values": {"sites": {"Sb": {"isomer_shift_mm_per_s": -5.72, "quadrupole_coupling_mm_per_s": 13.86, "Vzz_1e21_V_per_m2": -31.6, "asymmetry": 0.31, "Vzz_axis": "at 35° to its shortest bond (to O)", "contact_hyperfine_field_T": null}}}, "ground_state": {"method": "r²SCAN+U+rVV10", "program": "dft", "energy_above_hull_meV_per_atom": 77, "magnetic_order": "antiferromagnetic"}, "notes_on_the_results": {"notes": ["At Sb the calculation gives a contact hyperfine field of size 1.7 T.", "By Löwdin's projections, Sb's valence shell holds 1.76 s and 1.89 p electrons, of which the p orbital along the axis of Vzz holds 0.79 electrons, and the two across it 0.55 each on average. These counts move charge from anions to cations, so they compare only between sites with like neighbours, and to about 0.03 electron. In our tests such counts followed large changes of a gradient, but not always those of about 10%. In a few test crystals an s electron was worth about −19 mm/s of shift, and a p electron +1."]}, "run_times": {"this_property": ["r²SCAN+rVV10 single point, 2 runs (20 atoms, spin-polarised): 14 s (36 k-points) and 50 s (144 k-points) on 16 vCPUs (Intel Xeon).", "r²SCAN+rVV10 single point with electric field gradients (20 atoms, 144 k-points, spin-polarised): 71 s on 16 vCPUs (Intel Xeon).", "r²SCAN+rVV10 single point (20 atoms, 144 k-points, spin-polarised): 37 s on 16 vCPUs (AMD EPYC).", "Together these used 46 vCPU-minutes."]}}